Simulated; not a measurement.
{"formula": "La4Mn6O19", "space_group": "I23", "property": "relaxed structure and formation energy", "method": {"name": "r²SCAN+U (U = 1.7 eV on Mn)", "program": "dft", "known_error": "On oxides and halides with a U in our tests, it missed measured formation enthalpies by 0.03 eV per atom and volumes by 1% on average. Its competing phases and elements may have used any of our builds. Put on one zero, their energies agreed within 0.13 meV per atom in nine of ten, but about one magnetic run in fifty ended in another state."}, "notes": ["A learned potential took the relaxation's first steps, and DFT finished it. No distortion of lower symmetry was looked for, except any that an order of spins or orbitals brings, so the crystal may be unstable against one.", "The hull is built from a list of measured and predicted phases of these elements, in the same method. Most of those were relaxed by a learned potential and then loosely by DFT, which in a few left the potential's cell as it was.", "The energies of the metals with a U, and of O₂, F₂ and Cl₂, each have a shift that is fitted to measured formation enthalpies.", "The states at the Fermi level are averaged over about 0.1 eV.", "A label such as O1 counts that element's sites, in the structure's order.", "The formation energy is relative to double hcp La, Mn's fitted energy and O₂'s fitted energy.", "Our list of phases has no other structure of this formula, so none was compared.", "r²SCAN+U can choose the wrong magnetic order, or give one to a crystal that really has none."], "caution": "Some of these results are doubtful; see the notes after them.", "structure": {"cell": {"a": 8.781}, "sites": [["La", "8c", 0.1642, 0.1642, 0.1642], ["Mn", "12e", 0.3411, 0.5, 0], ["O", "2a", 0, 0, 0], ["O", "12d", 0.3555, 0, 0], ["O", "24f", 0.0357, 0.3322, 0.7125]], "relaxed_in": "r²SCAN+U (U = 1.7 eV on Mn)", "before_relaxation": {"source": "a guess, made by putting other elements into another crystal's structure, and relaxing or resizing it with learned potentials", "space_group": "I23", "cell": {"a": 8.756}, "sites": [["La", "8c", 0.165, 0.165, 0.165], ["Mn", "12e", 0.3413, 0.5, 0], ["O", "2a", 0, 0, 0], ["O", "12d", 0.3564, 0, 0], ["O", "24f", 0.0333, 0.3322, 0.7113]]}}, "values": {"formation_energy_eV_per_atom": -2.544, "energy_above_hull_meV_per_atom": 0, "band_gap_eV": 0.0, "states_at_fermi_level_per_eV_per_atom": 0.54, "unenhanced_sommerfeld_coefficient_mJ_per_K2_per_mol_of_atoms": 1.26, "density_g_per_cm3": 5.83, "volume_Å3_per_atom": 11.67, "magnetic_order": "ferromagnetic", "kind_of_order_is_decided_in_this_method": true, "net_moment_μB_per_formula_unit": 16.0, "dimensions_of_bonding": 3, "is_polar": false, "nearest_neighbours_Å": {"Mn–O": 1.88, "La–O": 2.5}, "neighbours": {"La": "10 O at 2.50 to 2.67 Å", "Mn": "6 O (2 at 1.88 and 4 at 1.89 Å) [MnO₆ octahedron, angles 85 to 106°]", "O1": "4 La at 2.50 Å", "O2": "2 Mn at 1.89 Å (95° apart) and 2 La at 2.64 Å", "O3": "2 Mn at 1.88 and 1.89 Å (122° apart) and 2 La at 2.54 and 2.67 Å"}, "shortest_distances_of_other_pairs_Å": {"Mn–Mn": 2.79, "La–Mn": 3.28}, "lowest_mixture_of_other_formulas": [{"formula": "LaMn2O5", "space_group": "Pbam", "share_of_atoms": 0.662, "formation_energy_eV_per_atom": -2.631, "structure_is_from": "the Materials Project"}, {"formula": "La4Mn3O12", "space_group": "C2/m", "share_of_atoms": 0.262, "formation_energy_eV_per_atom": -2.978, "structure_is_from": "our own calculations"}, {"formula": "O2", "share_of_atoms": 0.076}], "energy_above_that_mixture_meV_per_atom": -21}, "notes_on_the_results": {"notes": ["Through its 10 O, La shares faces with 3 Mn, edges with 3 La and 3 Mn, and corners with 6 La and 3 Mn. Through its 6 O, Mn shares faces with 2 La, edges with 2 La and 1 Mn, and corners with 2 La and 4 Mn (Mn–O–Mn 122°).", "The relaxed crystal is itself among the listed phases, one built by analogy with a form of La₄Ru₆O₁₉.", "Occupations of the d shells' natural orbitals, out of 1 for each spin, with U = 1.7 eV on Mn: Mn, majority 0.99, 0.98, 0.97, 0.52, 0.51 and minority 0.33, 0.32, 0.13, 0.12, 0.11.", "The electrons with a U may settle in several states, and this is the lowest that a search found in this cell.", "Its Fermi level lies about 0.1 eV below a gap of about 2.1 eV, with 2 holes between them for every 29 atoms.", "The crystal comes out as a metal with its U, which suits insulators: a U favours moments, and an order of charges or orbitals that would open a gap can be missed."]}, "run_times": {"relaxation_and_ground_state": ["The learned potential PET-OMat, first guess at the structure, which DFT may not use (29 atoms): 8 s on 4 vCPUs (AMD EPYC).", "r²SCAN+U single point, 13 runs (29 atoms): from 17 s (3×3×3 k-mesh, spin-polarised, light settings) to 68 s (3×3×3 k-mesh, spin-polarised) on 4 vCPUs (AMD EPYC), summing to 8.3 min.", "r²SCAN+U single point, 24 runs (spin-polarised): from 11 s (29 atoms, 108 k-points, light settings) to 7.3 min (116 atoms, 64 k-points) on 16 vCPUs (AMD EPYC), summing to 25 min.", "r²SCAN+U search for the lowest filling of the orbitals, 2 runs (29 atoms, 2×2×2 k-mesh, spin-polarised, light settings): 20 to 53 s each on 4 vCPUs (AMD EPYC).", "r²SCAN+U relaxation, 3 runs (spin-polarised): from 34 s (29 atoms, 5×5×5 k-mesh, 5 steps) to 5.0 min (116 atoms, 36 k-points, 6 steps) on 16 vCPUs (AMD EPYC), summing to 7.0 min.", "r²SCAN+U single point with band energies, 3 runs (29 atoms, 256 k-points, spin-polarised): from 34 s (bands at 19 k-points) to 50 s (bands at 59 k-points) on 16 vCPUs (AMD EPYC), summing to 2.0 min.", "Together these used 9.8 vCPU-hours."]}}